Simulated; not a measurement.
{"formula": "CrPd4Cu", "space_group": "P4/mmm", "property": "relaxed structure and formation energy", "method": {"name": "r²SCAN", "program": "dft", "known_error": "On magnetic metals in our tests, it missed measured formation enthalpies by 0.08 eV per atom and volumes by 2% on average. Its competing phases and elements may have used any of our builds. Put on one zero, their energies agreed within 0.13 meV per atom in nine of ten, but about one magnetic run in fifty ended in another state."}, "notes": ["A learned potential took the relaxation's first steps, and DFT finished it. No distortion of lower symmetry was looked for, except any that an order of spins or orbitals brings, so the crystal may be unstable against one.", "The hull is built from a list of measured and predicted phases of these elements, in the same method. Most of those were relaxed by a learned potential and then loosely by DFT, which in a few left the potential's cell as it was.", "In our tests the cohesive energies of 22 transition metals missed by 0.4 eV per atom on average, and a compound carries its elements' errors in proportion.", "The states at the Fermi level are averaged over about 0.1 eV.", "A label such as Pd1 counts that element's sites, in the structure's order.", "The formation energy is relative to antiferromagnetic bcc Cr, fcc Pd (ferromagnetic in r²SCAN, unlike the real metal; the moments lower that metal by about 10 meV per Pd atom) and fcc Cu.", "Our list of phases has no other structure of this formula, so none was compared.", "r²SCAN puts the magnetic metals Cr, Fe and Co too low in energy beside many of their compounds, so one that has been made can seem unstable, most of all where that element is among its competing phases. In our tests, the formation energies of CoSb, Co₂P, Zr₂Co, HfCo₂, FeGe, FeSi and Cr₃Si lay about 0.1 to 0.2 eV per atom above measured ones, but those of Pt's alloys with Cr or Fe (CrPt₃, FePt, FePt₃ and Fe₃Pt) lay about as far below.", "r²SCAN can give a metal moments that are too large, or that the real one lacks, and can choose the wrong order."], "structure": {"cell": {"a": 2.758, "c": 11.168}, "sites": [["Cr", "1a", 0, 0, 0], ["Pd", "2g", 0, 0, 0.3446], ["Pd", "2h", 0.5, 0.5, 0.1641], ["Cu", "1d", 0.5, 0.5, 0.5]], "relaxed_in": "r²SCAN", "before_relaxation": {"source": "a calculated one from the Alexandria database", "space_group": "P4/mmm", "cell": {"a": 2.823, "c": 11.04}, "sites": [["Cr", "1a", 0, 0, 0], ["Pd", "2g", 0, 0, 0.343], ["Pd", "2h", 0.5, 0.5, 0.1601], ["Cu", "1d", 0.5, 0.5, 0.5]]}}, "values": {"formation_energy_eV_per_atom": -0.136, "energy_above_hull_meV_per_atom": 12, "cohesive_energy_eV_per_atom": 4.1, "band_gap_eV": 0.0, "states_at_fermi_level_per_eV_per_atom": 0.59, "unenhanced_sommerfeld_coefficient_mJ_per_K2_per_mol_of_atoms": 1.38, "density_g_per_cm3": 10.58, "volume_Å3_per_atom": 14.16, "magnetic_order": "antiferromagnetic", "kind_of_order_is_decided_in_this_method": true, "net_moment_μB_per_formula_unit": 0.0, "dimensions_of_bonding": 3, "is_polar": false, "nearest_neighbours_Å": {"Pd–Cu": 2.61, "Cr–Pd": 2.68}, "neighbours": {"Cr": "8 Pd at 2.68 Å and 4 Cr at 2.76 Å [cuboctahedron]", "Pd1": "4 Cu at 2.61 Å and 8 Pd (4 at 2.76 and 4 at 2.81 Å) [cuboctahedron]", "Pd2": "4 Cr at 2.68 Å and 8 Pd (4 at 2.76 and 4 at 2.81 Å) [cuboctahedron]", "Cu": "8 Pd at 2.61 Å and 4 Cu at 2.76 Å [cuboctahedron]"}, "lowest_mixture_of_other_formulas": [{"formula": "CrPd3", "space_group": "Pm-3m", "share_of_atoms": 0.667, "formation_energy_eV_per_atom": -0.161, "structure_is_from": "the Materials Project"}, {"formula": "PdCu", "space_group": "Pm-3m", "share_of_atoms": 0.333, "formation_energy_eV_per_atom": -0.124, "structure_is_from": "the Materials Project"}], "energy_above_that_mixture_meV_per_atom": 12}, "run_times": {"relaxation_and_ground_state": ["The learned potential PET-OMat, first guess at the structure, which DFT may not use (6 atoms): 7 s on 4 vCPUs (Intel Xeon).", "r²SCAN single point, 10 runs (spin-polarised): from 7 s (6 atoms, 98 k-points) to 26 s (12 atoms, 200 k-points, light settings) on 4 vCPUs (AMD EPYC), summing to 2.8 min.", "r²SCAN single point, 3 runs (spin-polarised): from 14 s (12 atoms, 486 k-points) to 27 s (24 atoms, 128 k-points, light settings) on 16 vCPUs (AMD EPYC), summing to 66 s.", "r²SCAN relaxation, 3 runs (spin-polarised): from 14 s (6 atoms, 484 k-points, 7 steps) to 18 s (12 atoms, 256 k-points, 6 steps) on 16 vCPUs (AMD EPYC), summing to 47 s.", "r²SCAN single point with band energies (12 atoms, 486 k-points, bands at 126 k-points, spin-polarised): 26 s on 16 vCPUs (AMD EPYC).", "Together these used 49 vCPU-minutes."]}}